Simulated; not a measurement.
{"formula": "GaGeSb", "space_group": "P-3m1", "property": "Bader charges", "method": {"name": "r²SCAN+rVV10, with Bader's analysis of the density", "program": "our DFT code", "known_error": "In our tests on over 100 crystals, our DFT code's and VASP's mean charges of an element differed by 0.01 e in the median, and by about 0.3 e at most, in perchlorates, where our DFT code's match a calculation with all the electrons."}, "notes": ["A Bader charge is not an oxidation state: in a salt it's usually smaller, and in an alloy it also counts how the atoms share the space.", "Our own script averages the atoms' charges, and gives any maximum of the density on a bond between two like atoms of a non-metal or metalloid to those atoms.", "Electrons between the atoms, as in an electride, count as an atom's unless the density has a maximum there.", "The values leave out spin–orbit coupling."], "structure": {"cell": {"a": 4.217, "c": 10.378}, "sites": [["Ga", "2c", 0, 0, 0.1177], ["Ge", "2d", "1/3", "2/3", 0.465], ["Sb", "2d", "1/3", "2/3", 0.2107]], "relaxed_in": "r²SCAN+rVV10", "starting_structure": "a calculated one from the Alexandria database"}, "values": {"mean_charges_e": {"Ga": 0.26, "Ge": 0.02, "Sb": -0.28}, "mean_basin_volumes_Å3": {"Ga": 20.9, "Ge": 24.9, "Sb": 34.2}}, "ground_state": {"method": "r²SCAN+rVV10", "program": "our DFT code", "energy_above_hull_meV_per_atom": 83, "magnetic_order": "none"}, "run_times": {"this_property": ["Our DFT code, r²SCAN+rVV10 single point with Bader charges (6 atoms, 576 k-points): 18 s on 4 vCPUs (AMD EPYC)."]}}